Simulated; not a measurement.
{"material": "amorphous SiO₂/largely crystalline HfO₂ with an oxide layer of 75% Ba and 25% La", "family": "dipole layers between amorphous silica and largely crystalline hafnia", "design": {"dopant": "Ba", "codopant": "La", "share": 25}, "added_cations_1e14_per_cm2": {"Ba": 5.44, "La": 1.81}, "method": "Learned potentials made this structure. NEP89 quenched the two films, and PET-MAD relaxed them, and then, with every mass set to 25 u, melted the middle of the stack at 5000 K, held it at 3200 K for 4.5 ps, cooled it to 1400 K in 9 ps and then to 100 K, and relaxed it. r²SCAN at 500 eV (PAW, Γ point, dipole correction) then relaxed it for up to 12 steps, towards 0.12 eV/Å. Atoms tagged 0 stayed where the potentials put them, and those tagged 2 moved as one body. The undoped stacks' and crystalline oxides' values were calculated beforehand in the DFT code, with the same PAW files. A threshold shift is the vacuum step of a blank, which is the same stack with a layer of HfO₂, less this stack's.", "check_against_measurements": "This method missed its check: for six elements, differences between mean shifts were 0.32 V off, where 0.25 was allowed and predicting no change gives 0.44. That supports a large change's direction, and not its size. The other quantities are unchecked. No measured shift was compared for Ba.", "limits": "There is no silicon channel, gate metal or fixed charge, and the layer was put at the interface by hand. The potentials have no explicit long-range electrostatics. PET-MAD's energies favour large dipoles more than r²SCAN's do, so it probably exaggerates differences between layers. The slab's free faces can set its gap. The melt's height is fixed by an assumed volume for each oxide, which the added thickness mostly repeats.", "note": "This is one small glass. Its step scatters from glass to glass by 0.6 to 1.2 V, depending on the layer, so only the mean of many is a prediction. A state's shares are as the DFT code divides it among the atoms, and another division would give other shares.", "zero_of_the_shifts": "The blank only adds HfO₂ to HfO₂, which should shift nothing, yet its vacuum step lies 0.26 ± 0.05 V from that of the stack with no layer, for an unknown cause. So the zero of these shifts is unsure by about that much, and those from the blank were mostly more negative than the measured ones.", "threshold_shift_of_all_cells_V": {"mean": -1.266, "standard_error": 0.076, "cells": 128, "mean_from_the_stack_with_no_layer": -1.001}, "r2SCAN": {"vacuum_step_hafnia_less_silica_eV": 0.912, "slab_gap_eV": 3.165, "highest_filled_state_shares": {"Si": 0.0, "O": 0.95, "Hf": 0.04, "Ba": 0.0, "La": 0.0}, "lowest_empty_state_shares": {"Si": 0.16, "O": 0.6, "Hf": 0.01, "Ba": 0.05, "La": 0.18}, "threshold_shift_V": -2.778, "largest_force_left_eV_per_angstrom": 0.098, "dopants": {"Ba": {"effective_coordination_number": 5.3, "oxygen_bond_angstrom": 2.678, "share_of_its_oxygens_on_Si": 0.35, "share_of_its_oxygens_on_Hf": 0.68}, "La": {"effective_coordination_number": 4.38, "oxygen_bond_angstrom": 2.362, "share_of_its_oxygens_on_Si": 0.7, "share_of_its_oxygens_on_Hf": 0.3}}, "Si_O_Si_bridges": 44, "oxygens_on_one_Si": 8, "O_O_bonds": 0}, "structure_from_the_learned_potentials": {"cell_angstrom": [10.5, 10.5, 30.0], "elements": "Si O O O O Si O Si O O O O O O O O Si O O O O Si Si O Si Si Si Si O O O O O O O O O Si O O O Si Si O O O Si O Si Si Si Si O O Si O O O O O O O Si Si O O Si Si O Si O O O O O O O Hf O O O O O O Hf Hf Hf Hf Hf Hf Hf O O Hf Hf Hf Hf Hf Hf Hf Hf Hf Hf O O O O O Hf O O O Hf O O Hf O O O O O O O O O O O O O Hf O O Hf O O O O O Hf O O O O O Ba O Ba Ba La O O O Ba O O La Ba O O Ba O", "tags": "00000110011001011111111110001000100000011011111001110100100101001111111022111212111212111222212111111221221221112122111222122212221122221112211211111111111111111", "positions_angstrom": [[9.438, 1.567, 7.479], [3.667, 6.087, 7.639], [10.252, 8.343, 5.859], [7.912, 2.169, 7.632], [0.241, 3.894, 8.76], [1.685, 5.18, 12.069], [5.286, 4.098, 13.855], [0.986, 3.529, 7.387], [6.335, 0.138, 7.394], [6.166, 5.4, 11.517], [4.217, 2.285, 11.302], [3.45, 8.221, 9.162], [4.907, 9.695, 5.502], [1.72, 2.115, 10.519], [9.073, 8.654, 8.358], [2.19, 3.655, 12.515], [5.3, 7.927, 13.205], [8.369, 0.003, 12.882], [0.35, 5.03, 11.128], [6.403, 9.068, 13.544], [3.792, 8.087, 13.642], [6.246, 6.808, 10.735], [9.616, 0.998, 12.666], [1.182, 5.993, 13.385], [9.958, 4.853, 9.797], [6.342, 1.71, 7.749], [2.511, 9.424, 8.572], [1.383, 8.343, 6.062], [2.5, 0.973, 12.79], [2.467, 2.821, 7.51], [5.47, 8.047, 7.442], [5.261, 2.635, 6.933], [9.23, 2.569, 12.543], [9.355, 0.16, 6.699], [1.267, 4.969, 6.713], [10.402, 2.577, 6.623], [9.43, 6.233, 9.099], [3.481, 10.419, 5.914], [10.253, 1.352, 8.873], [1.765, 10.159, 9.788], [5.538, 6.431, 9.365], [2.72, 5.62, 6.392], [6.224, 5.121, 13.134], [8.638, 4.108, 10.425], [5.884, 1.794, 9.312], [5.279, 7.848, 11.545], [2.7, 2.274, 11.816], [7.583, 8.795, 6.114], [6.082, 9.27, 6.578], [5.696, 1.77, 10.902], [6.71, 0.072, 13.028], [9.188, 7.714, 9.705], [2.229, 6.995, 5.628], [10.338, 0.489, 11.327], [9.071, 9.065, 6.77], [2.196, 9.582, 5.344], [6.164, 6.639, 13.74], [1.453, 8.596, 7.668], [3.56, 4.339, 5.726], [7.721, 7.503, 10.56], [3.37, 10.364, 7.554], [10.278, 8.075, 10.809], [4.518, 7.212, 8.451], [3.714, 2.834, 6.413], [2.507, 2.897, 15.721], [7.849, 4.608, 13.102], [1.576, 0.151, 13.881], [8.127, 3.556, 11.846], [6.002, 0.305, 11.564], [0.73, 0.934, 10.071], [6.798, 2.721, 11.594], [3.457, 1.497, 5.483], [0.271, 9.852, 22.63], [3.775, 2.078, 22.838], [4.914, 2.198, 16.914], [0.529, 3.588, 18.978], [5.418, 0.808, 20.692], [7.274, 0.605, 24.219], [3.695, 3.664, 18.967], [7.27, 9.851, 22.632], [6.984, 3.566, 18.743], [5.518, 5.882, 20.167], [1.991, 8.688, 21.014], [5.522, 7.012, 24.65], [7.307, 4.731, 20.383], [3.773, 0.604, 24.217], [8.269, 5.387, 16.753], [7.184, 10.132, 20.384], [3.009, 1.316, 16.693], [2.022, 8.443, 23.114], [9.023, 3.196, 23.134], [9.021, 4.57, 24.603], [2.023, 1.755, 24.654], [9.105, 7.482, 19.458], [5.522, 8.442, 23.114], [0.231, 10.033, 20.606], [0.201, 4.818, 20.504], [5.495, 2.156, 19.13], [3.773, 10.05, 20.474], [3.914, 4.832, 20.613], [2.084, 2.367, 19.402], [7.272, 5.862, 24.229], [3.772, 5.862, 24.228], [5.483, 8.812, 20.885], [9.022, 7.011, 24.649], [5.521, 9.816, 24.581], [1.849, 0.76, 20.596], [2.02, 4.57, 24.603], [5.523, 3.194, 23.135], [0.263, 8.834, 18.931], [9.112, 8.657, 21.08], [2.024, 3.522, 21.088], [0.272, 5.861, 24.227], [2.31, 10.47, 15.295], [3.77, 4.602, 22.649], [0.273, 0.605, 24.217], [8.749, 3.537, 16.208], [9.025, 3.533, 20.904], [6.882, 0.804, 18.684], [0.271, 4.603, 22.648], [5.522, 4.57, 24.603], [7.273, 4.604, 22.648], [2.676, 6.772, 17.448], [0.272, 2.08, 22.839], [9.025, 9.815, 24.582], [2.021, 7.011, 24.648], [3.692, 1.056, 18.805], [3.772, 7.326, 22.832], [0.271, 7.325, 22.831], [9.022, 8.441, 23.114], [7.86, 6.082, 18.568], [5.56, 3.426, 20.97], [2.024, 3.194, 23.134], [9.023, 1.754, 24.656], [7.272, 7.325, 22.831], [7.274, 2.08, 22.84], [9.074, 0.582, 20.412], [2.285, 5.998, 20.439], [1.929, 7.516, 19.188], [5.525, 1.754, 24.656], [2.023, 9.817, 24.583], [3.456, 8.877, 18.894], [1.345, 1.413, 17.733], [3.768, 9.85, 22.629], [1.316, 7.789, 15.699], [0.154, 1.034, 13.93], [3.92, 4.81, 16.467], [9.143, 1.985, 18.338], [2.354, 8.142, 11.695], [0.199, 6.287, 18.968], [6.31, 1.122, 14.108], [1.077, 9.201, 13.371], [9.099, 7.48, 13.186], [8.945, 6.011, 20.837], [9.434, 6.503, 15.613], [6.541, 2.84, 15.501], [5.561, 7.602, 18.311], [7.631, 8.78, 18.937], [2.78, 6.015, 11.267], [0.36, 3.726, 14.803], [6.468, 5.26, 16.141]]}, "structure_after_r2SCAN": {"cell_angstrom": [10.5, 10.5, 30.0], "elements": "Si O O O O Si O Si O O O O O O O O Si O O O O Si Si O Si Si Si Si O O O O O O O O O Si O O O Si Si O O O Si O Si Si Si Si O O Si O O O O O O O Si Si O O Si Si O Si O O O O O O O Hf O O O O O O Hf Hf Hf Hf Hf Hf Hf O O Hf Hf Hf Hf Hf Hf Hf Hf Hf Hf O O O O O Hf O O O Hf O O Hf O O O O O O O O O O O O O Hf O O Hf O O O O O Hf O O O O O Ba O Ba Ba La O O O Ba O O La Ba O O Ba O", "tags": "00000110011001011111111110001000100000011011111001110100100101001111111022111212111212111222212111111221221221112122111222122212221122221112211211111111111111111", "positions_angstrom": [[9.438, 1.567, 7.479], [3.667, 6.087, 7.639], [10.252, 8.343, 5.859], [7.912, 2.169, 7.632], [0.241, 3.894, 8.76], [1.733, 5.284, 11.952], [5.461, 4.524, 13.97], [0.986, 3.529, 7.387], [6.335, 0.138, 7.394], [6.202, 5.61, 11.549], [4.222, 2.392, 11.226], [3.45, 8.221, 9.162], [4.907, 9.695, 5.502], [1.72, 2.173, 10.506], [9.073, 8.654, 8.358], [2.239, 3.79, 12.46], [5.499, 8.13, 13.263], [8.464, 0.058, 12.96], [0.367, 5.036, 11.096], [6.286, 9.441, 13.765], [4.011, 7.957, 13.754], [6.298, 7.004, 10.76], [9.683, 1.091, 12.696], [1.244, 6.216, 13.197], [9.968, 4.866, 9.782], [6.342, 1.71, 7.749], [2.511, 9.424, 8.572], [1.383, 8.343, 6.062], [2.576, 1.133, 12.807], [2.467, 2.821, 7.51], [5.47, 8.047, 7.442], [5.261, 2.635, 6.933], [9.211, 2.616, 12.47], [9.355, 0.16, 6.699], [1.267, 4.969, 6.713], [10.402, 2.577, 6.623], [9.43, 6.233, 9.099], [3.481, 10.419, 5.914], [10.253, 1.352, 8.873], [1.788, 10.211, 9.765], [5.554, 6.551, 9.426], [2.72, 5.62, 6.392], [6.443, 5.403, 13.14], [8.646, 4.125, 10.364], [5.921, 1.792, 9.322], [5.425, 8.116, 11.593], [2.72, 2.395, 11.781], [7.583, 8.795, 6.114], [6.082, 9.27, 6.578], [5.728, 1.914, 10.917], [6.824, 0.344, 13.173], [9.248, 7.732, 9.709], [2.229, 6.995, 5.628], [10.406, 0.522, 11.373], [9.071, 9.065, 6.77], [2.196, 9.582, 5.344], [6.606, 6.966, 13.634], [1.453, 8.596, 7.668], [3.56, 4.339, 5.726], [7.782, 7.627, 10.534], [3.37, 10.364, 7.554], [10.363, 8.109, 10.776], [4.518, 7.212, 8.451], [3.714, 2.834, 6.413], [2.56, 3.605, 15.731], [8.009, 4.775, 13.024], [1.692, 0.448, 14.017], [8.151, 3.65, 11.813], [6.104, 0.537, 11.704], [0.75, 0.964, 10.081], [6.734, 2.984, 11.555], [3.457, 1.497, 5.483], [0.446, 10.853, 22.712], [3.95, 3.079, 22.92], [4.942, 3.019, 16.981], [0.718, 4.603, 19.032], [5.587, 1.821, 20.762], [7.449, 1.607, 24.301], [3.882, 4.644, 19.022], [7.444, 10.853, 22.714], [7.221, 4.584, 18.748], [5.698, 6.874, 20.26], [2.149, 9.692, 21.086], [5.696, 8.014, 24.732], [7.477, 5.728, 20.476], [3.948, 1.605, 24.299], [8.179, 5.938, 16.98], [7.319, 11.115, 20.468], [3.062, 2.088, 16.79], [2.197, 9.444, 23.196], [9.198, 4.197, 23.216], [9.195, 5.571, 24.685], [2.198, 2.757, 24.736], [9.236, 8.448, 19.542], [5.697, 9.444, 23.196], [0.386, 11.001, 20.696], [0.365, 5.798, 20.588], [5.638, 3.14, 19.198], [3.932, 11.05, 20.567], [4.103, 5.802, 20.689], [2.254, 3.363, 19.483], [7.446, 6.863, 24.311], [3.946, 6.864, 24.31], [5.652, 9.82, 20.955], [9.196, 8.013, 24.731], [5.696, 10.818, 24.663], [1.972, 1.763, 20.678], [2.195, 5.571, 24.685], [5.698, 4.196, 23.217], [0.42, 9.811, 18.965], [9.31, 9.609, 21.152], [2.201, 4.508, 21.15], [0.446, 6.863, 24.309], [2.375, 11.119, 15.454], [3.945, 5.604, 22.731], [0.448, 1.607, 24.299], [8.739, 4.114, 16.273], [9.207, 4.514, 20.949], [7.028, 1.809, 18.719], [0.446, 5.605, 22.73], [5.697, 5.572, 24.685], [7.447, 5.606, 22.73], [2.759, 7.766, 17.531], [0.447, 3.082, 22.921], [9.2, 10.816, 24.664], [2.196, 8.013, 24.73], [3.83, 2.029, 18.932], [3.947, 8.327, 22.914], [0.446, 8.327, 22.913], [9.197, 9.442, 23.196], [7.99, 7.067, 18.625], [5.758, 4.412, 21.013], [2.199, 4.196, 23.216], [9.198, 2.756, 24.738], [7.447, 8.326, 22.913], [7.449, 3.081, 22.922], [9.208, 1.536, 20.552], [2.493, 6.982, 20.533], [2.128, 8.498, 19.328], [5.7, 2.756, 24.738], [2.198, 10.818, 24.664], [3.64, 9.862, 18.99], [1.45, 2.302, 17.853], [3.942, 10.852, 22.711], [0.829, 8.648, 16.359], [0.216, 1.243, 13.953], [3.901, 5.712, 16.32], [9.349, 2.92, 18.539], [2.457, 8.167, 11.962], [0.376, 7.295, 19.071], [6.667, 1.519, 14.19], [1.304, 9.414, 13.679], [9.309, 7.662, 13.246], [9.093, 6.988, 20.915], [9.448, 6.92, 15.739], [6.64, 3.287, 15.631], [5.706, 8.558, 18.357], [7.783, 9.77, 19.016], [2.809, 6.118, 11.127], [0.326, 4.169, 14.868], [6.45, 5.919, 16.241]]}, "run_times": ["melt and quench of 2 cells with the learned potential PET-MAD, 64 runs (161 atoms): 2,527 to 5,559 s each on 4 vCPUs (AMD EPYC, Intel Xeon).", "r²SCAN relaxation, 128 runs (161 atoms): 138 to 1,475 s each on 16 vCPUs (AMD EPYC, Intel Xeon).", "HSE06 single point, 4 runs (161 atoms): 414 to 770 s each on 16 vCPUs (AMD EPYC, Intel Xeon)."]}